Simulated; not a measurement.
{"formula": "InSiS3", "space_group": "P-31m", "property": "surface energy and band edges", "of": {"face": "(2 -1 -1 5)", "termination": "3 S (out of In2S6), with Si at 0.11 Å, In2S3 (out of In2S6) at 1.18 Å and Si at 1.31 Å beneath it as cut"}, "method": {"name": "r²SCAN+rVV10 on a slab, with HSE06 for the band edges that are marked so", "program": "dft", "known_error": "In our tests on ten faces, ionisation energies were on average 0.4 eV off in HSE06 and 0.8 in r²SCAN, and up to 1.1 and 1.7 too low (MgO), and seven faces' affinities 0.3 and 0.4 eV off on average, and up to 0.9 and 1.2; the surface energy is untested."}, "notes": ["Layers, chains or molecules can stay where the learned potential left them, with forces under the limit, so the outer atoms' moves are unsure.", "The cut isn't flat, but goes round some atoms.", "The cut breaks 2.2 In–S (2.67 Å) and 1.1 Si–S (2.14 Å) bonds per nm², for the two new faces together.", "The slab is bare and stoichiometric. A learned potential (PET-OMat) chose its cut and starting positions, from which r²SCAN+rVV10 relaxed it, with its middle held. A reconstruction may have been missed.", "The remaining notes are on the crystal's structure and ground state.", "The gap in r²SCAN+rVV10 is typically 20 to 30% too narrow, by our tests."], "caution": "Some of these results are doubtful; see the notes after them.", "values": {"surface_energy_J_per_m2": 0.34, "ionisation_energy_eV": 6.33, "electron_affinity_eV": 4.71, "ionisation_energy_hse06_eV": 6.65, "electron_affinity_hse06_eV": 4.54, "gap_at_face_eV": 1.62, "tensile_surface_stress_averaged_over_directions_N_per_m": 0.2, "outer_atoms_move_out_from_slab_middle_A": {"S": {"least": -0.24, "greatest": -0.05}}}, "structure": {"cell": {"a": 6.209, "c": 6.546}, "sites": [["In", "2c", "1/3", "2/3", 0], ["Si", "2e", 0, 0, 0.1721], ["S", "6k", 0.3324, 0, 0.2568]], "relaxed_in": "r²SCAN+rVV10", "starting_structure": "a calculated one from the Alexandria database", "slab": {"atoms": 140, "thickness_A": 16.9, "surface_cell": {"a": 10.75, "b": 17.68, "gamma": 72.3}}}, "ground_state": {"method": "r²SCAN+rVV10", "program": "dft", "energy_above_hull_meV_per_atom": 0, "magnetic_order": "none"}, "notes_on_the_results": {"notes": ["Relaxing forms new Si–S bonds of 2.16 Å in place of severed ones.", "It moves Si atoms by up to 1.3 Å, so the values are of a face that has rearranged, and may no longer end as it was cut.", "Another cut of this face gives 0.45 J/m²."]}, "run_times": {"this_property": ["The learned potential PET-OMat, first guess at the structure, which DFT may not use (10 atoms): 17 s on 4 vCPUs (Intel Xeon).", "The learned potential PET-OMat, screening and relaxations of candidate slabs, 3 runs (at most 128 atoms): from 2.5 min to 4.2 min (both of those: 1 face) on 16 vCPUs, summing to 10 min.", "r²SCAN+rVV10 relaxation in a fixed cell (20 atoms, 9 k-points, cell with vacuum, 2 steps): 13 s on 4 vCPUs (Intel Xeon 6975P-C).", "r²SCAN+rVV10 single point, 2 runs: 6 s (10 atoms, 4×4×4 k-mesh) and 12 s (20 atoms, 16 k-points, cell with vacuum) on 4 vCPUs (Intel Xeon 6975P-C).", "r²SCAN+rVV10 relaxation in a fixed cell, 7 runs (cell with vacuum): from 11 s (30 atoms, 9 k-points, 2 steps) to 3.6 min (140 atoms, 9 k-points, 8 steps) on 16 vCPUs (AMD EPYC), summing to 9.2 min.", "r²SCAN+rVV10 single point, 4 runs: from 7 s (20 atoms, 4 k-points, cell with vacuum) to 21 s (30 atoms, 16 k-points, cell with vacuum) on 4 vCPUs (AMD EPYC), summing to 55 s.", "r²SCAN+rVV10 single point, 10 runs: from 11 s (10 atoms, 252 k-points) to 1.8 min (140 atoms, 9 k-points, cell with vacuum) on 16 vCPUs (AMD EPYC), summing to 7.9 min.", "r²SCAN+rVV10 single point with band energies, 4 runs (cell with vacuum): from 12 s (30 atoms, 16 k-points, bands at 7 k-points) to 3.8 min (140 atoms, 4 k-points, bands at 14 k-points) on 16 vCPUs (AMD EPYC), summing to 9.8 min.", "r²SCAN+rVV10 single point with band energies (10 atoms, 4×4×4 k-mesh, bands at 1 k-point): 8 s on 4 vCPUs (AMD EPYC).", "HSE06 single point with band energies (10 atoms, 4×4×4 k-mesh, bands at 3 k-points): 14 s on 16 vCPUs (AMD EPYC 9R45).", "HSE06 single point, 4 runs (cell with vacuum): from 9 s (20 atoms, 4 k-points) to 3.5 min (90 atoms, 2 k-points) on 16 vCPUs (AMD EPYC), summing to 7.6 min.", "Together these used 12 vCPU-hours.", "These runs were for 4 cuts of its faces together."]}}